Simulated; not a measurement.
{"formula": "Mg2Cu4Ga3", "space_group": "Cmce", "property": "plasma frequency and Fermi velocity", "method": {"name": "r²SCAN", "program": "The DFT code and BoltzTraP2 26.3.1", "known_error": "In our tests on 28 metals, its plasma frequencies missed the measured ones by 13% in the median and were mostly too high, most of all in the magnets Fe and FeSn, at 1.7 and 2.6 times the measured."}, "notes": ["BoltzTraP2 interpolated the bands from 6398 irreducible k-points. The sums over the Fermi surface are at 300 K, without spin–orbit coupling. The plasma frequency is Drude's, unscreened. All electrons are taken to have one mean free path λ, which isn't calculated. Correlations that make electrons heavier are left out."], "structure": {"cell": {"a": 5.212, "b": 15.193, "c": 6.794}, "sites": [["Mg", "8f", 0, 0.0894, 0.3895], ["Cu", "8e", 0.25, 0.4226, 0.25], ["Cu", "8f", 0, 0.1623, 0.0105], ["Ga", "4a", 0, 0, 0], ["Ga", "8e", 0.25, 0.2555, 0.25]], "relaxed_in": "r²SCAN", "starting_structure": "a calculated one from the Alexandria database"}, "values": {"plasma_frequency_eV": 5.97, "rms_fermi_velocity_1e5_m_per_s": 8.17, "resistivity_times_mean_free_path_1e-16_ohm_m2": 12.3, "lowest_plasma_frequency_eV": 5.25, "highest_plasma_frequency_eV": 6.94, "resistivity_times_mean_free_path_along_best_axis_1e-16_ohm_m2": 9.91, "resistivity_times_mean_free_path_along_worst_axis_1e-16_ohm_m2": 14.6}, "ground_state": {"method": "r²SCAN", "program": "dft", "energy_above_hull_meV_per_atom": 47, "magnetic_order": "none"}, "notes_on_the_results": {"notes": ["The plasma frequency is 6.94 eV along b, 5.58 along a and 5.25 along c, with a root mean square of 5.97. On their own k-mesh, these sums have 0.31 states per eV and atom at the Fermi level.", "The resistivity times λ is 9.91 × 10⁻¹⁶ Ω m² along b, 13.3 along a and 14.6 along c, with a harmonic mean of 12.3."]}, "run_times": {"this_property": ["r²SCAN single point with band energies, 23 runs (18 atoms, 162 k-points): from 10 s (bands at 60 k-points) to 1.7 min (bands at 711 k-points) on 16 vCPUs, summing to 19 min.", "BoltzTraP2, band interpolation and Boltzmann transport, 5 runs (18 atoms): from 6 s (10 bands, 60 irreducible k-points) to 37 s (10 bands, 2,410 irreducible k-points) on 4 vCPUs (Intel Xeon), summing to 80 s.", "BoltzTraP2, band interpolation and Boltzmann transport (18 atoms, 10 bands, 6,398 irreducible k-points): 4.0 min on 32 vCPUs (AMD EPYC).", "Together these used 7.2 vCPU-hours."]}}